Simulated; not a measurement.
{"formula": "C12H12BN8Tl", "space_group": "P-1", "property": "surface energy and band edges", "of": {"face": "(-1 1 1)", "termination": "N (out of C2N2H), with H (out of C2H) at 0.23 Å, CH (out of CH2) at 0.67 Å, C at 0.86 Å, H at 1.15 Å, H (out of CH2) at 1.63 Å, 2 H at 1.84 Å, 2 C (out of C2H) at 1.99 Å, C2NH (out of C2N2H) at 2.15 Å and N at 2.43 Å beneath it as cut"}, "method": {"name": "r²SCAN+rVV10 on a slab, with HSE06 for the band edges that are marked so", "program": "dft", "known_error": "In our tests on ten faces, ionisation energies were on average 0.4 eV off in HSE06 and 0.8 in r²SCAN, and up to 1.1 and 1.7 too low (MgO), and seven faces' affinities 0.3 and 0.4 eV off on average, and up to 0.9 and 1.2; the surface energy is untested."}, "notes": ["The band edges are the crystal's own, and leave out the face's states in the gap.", "Layers, chains or molecules can stay where the learned potential left them, with forces under the limit, so the outer atoms' moves are unsure.", "The cut isn't flat, but goes round some atoms.", "The cut breaks 1.7 Tl–N (2.70 Å) bonds per nm², for the two new faces together.", "The slab is bare and stoichiometric. A learned potential (PET-OMat) chose its cut and starting positions, from which r²SCAN+rVV10 relaxed it, with its middle held. A reconstruction may have been missed.", "The remaining notes are on the crystal's structure and ground state.", "The gap in r²SCAN+rVV10 is typically 20 to 30% too narrow, by our tests.", "With spin–orbit coupling a gap in r²SCAN+rVV10 is usually too narrow, so it needn't be nearer the real one than the gap without."], "structure": {"cell": {"a": 8.27, "b": 8.737, "c": 10.159, "alpha": 92.44, "beta": 100.66, "gamma": 104.99}, "sites": [["Tl", "2i", 0.0367, 0.3221, 0.1241], ["B", "2i", 0.3998, 0.2877, 0.7227], ["C", "2i", 0.1597, 0.6939, 0.3157], ["C", "2i", 0.1997, 0.0326, 0.7872], ["C", "2i", 0.2026, 0.3025, 0.4944], ["C", "2i", 0.2003, 0.0903, 0.3792], ["C", "2i", 0.2511, 0.4855, 0.8076], ["C", "2i", 0.2511, 0.0727, 1.0027], ["C", "2i", 0.3045, 0.0956, 0.5017], ["C", "2i", 0.3035, 0.7464, 0.1608], ["C", "2i", 0.3195, 0.6789, 0.3661], ["C", "2i", 0.3502, 0.2024, 0.9572], ["C", "2i", 0.3834, 0.7071, 0.7459], ["C", "2i", 0.4676, 0.5975, 0.7178], ["N", "2i", 0.1371, 0.2214, 0.3753], ["N", "2i", 0.1569, 0.967, 0.8949], ["N", "2i", 0.1503, 0.7368, 0.1864], ["N", "2i", 0.2476, 0.6356, 0.8025], ["N", "2i", 0.3056, 0.2319, 0.5759], ["N", "2i", 0.3168, 0.1761, 0.8189], ["N", "2i", 0.3824, 0.4554, 0.7581], ["N", "2i", 0.4121, 0.7129, 0.2664], ["H", "2i", 0.0535, 0.6806, 0.366], ["H", "2i", 0.1475, 0.9797, 0.6853], ["H", "2i", 0.1594, 0.3948, 0.8449], ["H", "2i", 0.1649, -0.0004, 0.2958], ["H", "2i", 0.1806, 0.4139, 0.5252], ["H", "2i", 0.2421, 0.0485, 0.1045], ["H", "2i", 0.3411, 0.7786, 0.0673], ["H", "2i", 0.3756, 0.0149, 0.5423], ["H", "2i", 0.3757, 0.6518, 0.4637], ["H", "2i", 0.4146, 0.8325, 0.7323], ["H", "2i", 0.4383, 0.3099, 1.0101], ["H", "2i", 0.42, 0.3915, 0.3246]], "relaxed_in": "r²SCAN+rVV10", "starting_structure": "a measured one from the Crystallography Open Database", "slab": {"atoms": 204, "thickness_A": 17.5, "surface_cell": {"a": 10.36, "b": 11.85, "gamma": 75.7}}}, "values": {"surface_energy_J_per_m2": 0.18, "ionisation_energy_eV": 6.54, "electron_affinity_eV": 2.1, "ionisation_energy_hse06_eV": 6.92, "electron_affinity_hse06_eV": 1.72, "gap_at_face_eV": 3.66, "filled_surface_states_above_valence_top_eV": 0.47, "empty_surface_states_below_conduction_bottom_eV": 0.32, "tensile_surface_stress_averaged_over_directions_N_per_m": 0.1, "outer_atoms_move_out_from_slab_middle_A": {"N": -0.08}}, "ground_state": {"method": "r²SCAN+rVV10", "program": "dft", "energy_above_hull_meV_per_atom": 178, "magnetic_order": "none"}, "notes_on_the_results": {"notes": ["The values leave out spin–orbit coupling, which takes the crystal's gap from 4.44 to 4.31 eV, and can move both band edges."]}, "run_times": {"this_property": ["The learned potential PET-OMat, first guess at the structure, which DFT may not use (68 atoms): 36 s on 4 vCPUs (Intel Xeon).", "The learned potential PET-OMat, screening and relaxations of candidate slabs, 6 runs: from 11 s (at most 128 atoms) to 34 min (at most 200 atoms, 10 faces) on 16 vCPUs (AMD EPYC), summing to 55 min.", "r²SCAN+rVV10 relaxation in a fixed cell, 8 runs (4 k-points, cell with vacuum): from 47 s (136 atoms, 8 steps) to 2.5 min (204 atoms, 17 steps) on 16 vCPUs, summing to 13 min.", "r²SCAN+rVV10 single point, 15 runs: from 10 s (68 atoms, 3×3×3 k-mesh) to 53 s (204 atoms, 9 k-points, cell with vacuum) on 16 vCPUs, summing to 6.9 min.", "r²SCAN+rVV10 single point with band energies, 6 runs: from 7 s (68 atoms, 12 k-points, bands at 1 k-point) to 2.0 min (204 atoms, 6 k-points, bands at 17 k-points, cell with vacuum) on 16 vCPUs, summing to 7.4 min.", "HSE06 single point with band energies (68 atoms, 12 k-points, bands at 3 k-points): 27 s on 32 vCPUs (AMD EPYC).", "HSE06 single point, 4 runs (136 atoms, 4 k-points, cell with vacuum): 1.9 to 3.0 min each on 16 vCPUs, summing to 10 min.", "Together these used 25 vCPU-hours.", "These runs were for 4 cuts of its faces together."]}}